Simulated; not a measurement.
{"formula": "HfO2", "space_group": "P2_1/c", "property": "point defect", "of": {"defect": "P on Hf's site"}, "method": {"name": "r²SCAN supercell at one k-point, searched from several starting structures in PBEsol, relaxed in VASP, given its energies by single points in our DFT code, corrected for its size, and set against HSE06's band edges, with VASP's changes of energy in a larger supercell of 144 atoms", "program": "VASP 6.6.1 for the supercells' structures, with our DFT code for their energies, our DFT code for the band edges and the permittivity, and pydefect 0.10.1 for the correction", "known_error": "Twenty donors' levels were 0.15 eV from measured ones on average, but the seven deeper than 0.1 eV were 0.4 off and the worst 1.4; formation energies were 0.5 eV off for Schottky and Frenkel pairs, nearly all in halides, and a like calculation of neutral oxygen vacancies was 0.8 eV off; those tests had no larger supercell. All those tests but the oxygen vacancies' had VASP's energies for the supercells, and not our DFT code's. The cells weren't relaxed again in our DFT code, which would usually change the energies only slightly. A capture's relaxation and emission peak are more sensitive to that."}, "notes": ["Charges from +1 to −1 were calculated, in a supercell of 72 atoms whose images lie 9.5 Å apart. There, at one mean-value k-point, away from Γ, VASP relaxed 23 defect structures with PBEsol, and then, with r²SCAN, the best at each charge that the defect held. A relaxation stops, often at its first step in the second functional, once it is predicted to gain under 4 meV more in the first or 8 meV in the second, and that gain is counted. One that runs out of steps may have up to 50 meV left. The size correction (after Kumagai and Oba) uses a static permittivity of 15 to 20 by axis.", "The remaining notes are on the crystal's structure and ground state.", "The gap in r²SCAN is typically 20 to 30% too narrow, by our tests."], "caution": "Some of these results are doubtful; see the notes after them.", "structure": {"cell": {"a": 5.115, "b": 5.181, "c": 5.296, "beta": 99.48}, "sites": [["Hf", "4e", 0.2238, 0.0419, 0.2918], ["O", "4e", 0.0519, 0.7424, 0.5216], ["O", "4e", 0.4302, 0.1667, 0.6556]], "relaxed_in": "r²SCAN", "starting_structure": "a measured one from the Crystallography Open Database"}, "values": {"host_band_gap_eV": 5.69, "stable_charges": [1, -1], "transition_levels": [{"charges": "+1/-1", "above_valence_band_eV": 3.1, "below_conduction_band_eV": 2.59}], "formation_energy_with_fermi_level_at_valence_band_top_eV": {"+1": -0.13, "0": 3.37, "-1": 6.08}, "formation_energy_with_fermi_level_in_mid_gap_eV": 2.72, "growth_for_these_energies": {"favours_the_defect": "most", "chemical_potentials_from_elements_at_0_K_eV": {"P": 0.0, "Hf": -4.3}, "in_equilibrium_with": ["elemental P", "solid Hf₂O(PO₄)₂ from the Materials Project"]}, "capture_of_a_carrier": {"charge_before": 0, "captures": "electron", "zero_phonon_line_eV": 2.98, "relaxation_energy_eV": 1.42, "mean_phonon_energy_meV": 87, "huang_rhys_factor": null, "classical_barrier_to_nonradiative_capture_eV": null, "emission_peak_if_radiative_eV": 1.56, "emission_width_at_300_K_eV": 0.85}}, "ground_state": {"method": "r²SCAN", "program": "our DFT code", "energy_above_hull_meV_per_atom": 0, "magnetic_order": "none"}, "notes_on_the_results": {"notes": ["Aligned by the mean electrostatic potential, HSE06's valence-band top lies 0.69 eV below r²SCAN's, and its conduction-band bottom 0.45 eV above r²SCAN's, whose gap is 4.55 eV with the supercell's settings. These values leave out spin–orbit coupling, which hardly changes the ground state's gap. Unless it is said below, a deep level stays put while those edges move, so its depth changes by that edge's shift.", "The formation energies and levels are from single points in our DFT code with r²SCAN, at the same k-point, on the structures that VASP relaxed: the perfect cell's and the defect's at charges of +1, 0 and −1. The elements' energies are our DFT code's too, as the chemical potentials are. The structures, the spins, the orbitals that decide which states count, the changes in the larger supercell and the relaxation that follows a capture are VASP's. So are r²SCAN's own gap and band edges above.", "With r²SCAN, VASP also relaxed the states that are stable or nearly so in a larger supercell, of 144 atoms whose images lie 12.4 Å apart, and corrected them likewise. That changed their energies by +0.13 eV at +1, +0.03 eV at 0 and +0.04 eV at −1. The results include those changes, while the structures, the relaxation that follows a capture and any other state's energy are the first cell's. Counting from the valence-band top, the first cell alone gave (+1/−1) at 3.15 eV. A still larger cell might move the formation energy by up to as much again, either way.", "The level (+1/−1) takes more than one electron at once (negative U), and there the charge 0 lies 0.39 eV higher.", "At a charge of +1, it has 4 O at 1.54 to 1.61 Å, where Hf had 7 O at 2.04 to 2.25 Å (of which 3 O are now 2.93 to 2.99 Å away), and lies 0.7 Å off the site, and one O atom has moved 0.9 Å towards the defect's site. At a charge of −1, it has 3 O at 1.63 to 1.68 Å, where Hf had 7 O at 2.04 to 2.25 Å (of which 4 O are now 2.76 to 2.84 Å away), and lies 0.6 Å off the site.", "At a charge of 0 the defect can capture an electron from the conduction-band bottom, which frees 2.98 eV. The atoms then move, by 2.1 amu^½ Å in mass-weighted distance, and give 1.42 eV to phonons, so the emission peaks at 1.56 eV. Of that relaxation, 0.35 eV is the correction for the cell's size, mostly for the ions' polarisation beyond it. The motion and its forces are only those within the cell. By the forces that set off that motion, the phonons' mean energy is 87 meV. That makes the band 0.82 eV wide at half its height in the cold, and 0.85 eV at 300 K. The classical barrier to capture and the Huang–Rhys factor are too sensitive to the small forces that were left on the initial structure to be given. Any error in HSE06's gap passes into these energies. This capture is at the level (0/−1), 2.71 eV above the valence-band top and 2.98 eV below the conduction-band bottom. That isn't among the levels above, since the state at a charge of 0 misses being stable by 0.39 eV where it comes nearest. In that state, with one unpaired electron and 47% of the atoms' spin on one P, it has 3 O at 1.55 to 1.58 Å, where Hf had 7 O at 2.04 to 2.25 Å (of which 4 O are now 2.69 to 2.91 Å away), and lies 0.7 Å off the site. Stiff modes rule the phonons' mean energy, so a Huang–Rhys factor made from it would be a lower bound. In our tests in GaN, this method's emission peaks were 0.15 to 0.9 eV too low.", "O₂ is taken as no richer than at 1000 K and 1 bar, and all else is at 0 K. With the Fermi level less than 0.13 eV above the valence-band top its energy is below zero, so it would form until it had pushed the Fermi level back.", "Only the nearest neighbours are listed, so longer bonds may be left out. HSE06 often makes so wide a gap too narrow, by a few tenths of an eV or, in the widest, by over 2 eV, so levels may lie further from one edge or both than is given, and one just inside the true gap may be missed. The edges' error also passes into the formation energies of charged states, and of those with a shallow or localised carrier.", "The functionals r²SCAN and HSE06 agree that this defect can turn positive (a donor level) or negative (an acceptor level), and that it is stable at a charge of +1 and −1. A level counts here however deep it is, and needn't dope the crystal. The one level that can be compared is (+1/−1): r²SCAN and HSE06 put it 54% and 54% of the way up their gaps, and differ by under 1% of the gap. These results aren't independent: the hybrid starts from r²SCAN's structures and spins and tries no other charge, and r²SCAN takes HSE06's band edges. The defect wasn't calculated in DD-RSH-CAM. The programs differ too, since r²SCAN's energies are our DFT code's and a hybrid's are VASP's, which can account for part of any disagreement. In r²SCAN, the two programs put this defect's levels up to 0.08 eV apart, or 1.4% of the gap."]}, "run_times": {"this_property": ["Our DFT code, r²SCAN single point, 5 runs: from 15 s (12 atoms, 72 k-points) to 2.1 min (72 atoms, 1 k-point, spin-polarised) on 4 vCPUs (Intel Xeon), summing to 4.7 min.", "Our DFT code, HSE06 single point with band energies (12 atoms, 40 k-points, bands at 5 k-points): 63 s on 16 vCPUs (Intel Xeon).", "Our DFT code, r²SCAN single point with band energies (12 atoms, 126 k-points, bands at 4 k-points): 15 s on 4 vCPUs (Intel Xeon).", "Our DFT code, r²SCAN DFPT Γ-point phonons, permittivity and Born charges with their ground state (12 atoms, 72 k-points, further k-points of its own for the field's response): 29 s on 16 vCPUs (Intel Xeon).", "pydefect, finite-size charge corrections, 25 runs: 2 to 4 s each on 4 vCPUs, summing to 71 s.", "Its runs, timed or not, include those on the perfect crystal, and any on an element, but not those behind its hull of competing phases."]}}